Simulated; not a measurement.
{"formula": "Ti3VS8", "space_group": "R-3m", "property": "relaxed structure and formation energy", "method": {"name": "r²SCAN+rVV10", "program": "dft", "known_error": "On layered crystals in our tests, it missed measured formation enthalpies by 0.08 eV per atom and volumes by 1.9% on average. Its competing phases and elements may have used any of our builds. Put on one zero, their energies agreed within 0.13 meV per atom in nine of ten, but about one magnetic run in fifty ended in another state."}, "notes": ["A learned potential took the relaxation's first steps, and DFT finished it. No distortion of lower symmetry was looked for, except any that an order of spins or orbitals brings, so the crystal may be unstable against one.", "The hull is built from a list of measured and predicted phases of these elements, in the same method. Most of those were relaxed by a learned potential and then loosely by DFT, which in a few left the potential's cell as it was.", "In our tests the cohesive energies of 22 transition metals missed by 0.4 eV per atom on average, and a compound carries its elements' errors in proportion.", "The states at the Fermi level are averaged over about 0.1 eV.", "A label such as S1 counts that element's sites, in the structure's order.", "The formation energy is relative to ω-Ti (lower in r²SCAN+rVV10 than its usual form), bcc V and orthorhombic S₈.", "Without a U, r²SCAN+rVV10 can turn an insulating sulfide or selenide with moments into a metal, as r²SCAN did GaV₄S₈ in our tests, though most such metals had no gap in HSE06 either.", "r²SCAN+rVV10 can give a metal moments that are too large, or that the real one lacks, and can choose the wrong order."], "caution": "Some of these results are doubtful; see the notes after them.", "structure": {"cell": {"a": 6.733, "c": 17.822}, "sites": [["Ti", "9d", 0.5, 0, 0.5], ["V", "3b", 0, 0, 0.5], ["S", "6c", 0, 0, 0.2468], ["S", "18h", 0.1645, 0.8355, 0.5793]], "relaxed_in": "r²SCAN+rVV10", "before_relaxation": {"source": "a calculated one from the Alexandria database", "space_group": "C2/m", "cell": {"a": 11.594, "b": 6.691, "c": 7.68, "beta": 120.82}, "sites": [["Ti", "2a", 0, 0, 0], ["Ti", "4e", 0.25, 0.25, 0], ["V", "2b", 0, 0.5, 0], ["S", "4i", 0.2416, 0, 0.2209], ["S", "4i", 0.262, 0, 0.7817], ["S", "8j", 0.0078, 0.2543, 0.7818]]}}, "values": {"formation_energy_eV_per_atom": -1.368, "energy_above_hull_meV_per_atom": 36, "cohesive_energy_eV_per_atom": 5.06, "band_gap_eV": 0.0, "states_at_fermi_level_per_eV_per_atom": 0.29, "unenhanced_sommerfeld_coefficient_mJ_per_K2_per_mol_of_atoms": 0.69, "density_g_per_cm3": 3.21, "volume_Å3_per_atom": 19.43, "magnetic_order": "antiferromagnetic", "kind_of_order_is_decided_in_this_method": false, "net_moment_μB_per_formula_unit": 0.0, "dimensions_of_bonding": 2, "is_polar": false, "nearest_neighbours_Å": {"V–S": 2.38, "Ti–S": 2.41}, "neighbours": {"Ti": "6 S at 2.41 Å [TiS₆ octahedron]", "V": "6 S at 2.38 Å [VS₆ octahedron]", "S1": "3 Ti at 2.41 Å", "S2": "1 V at 2.38 Å and 2 Ti at 2.41 Å"}, "shortest_distances_of_other_pairs_Å": {"Ti–Ti": 3.37, "Ti–V": 3.37}, "lowest_mixture_of_other_formulas": [{"formula": "TiS2", "space_group": "P-3m1", "share_of_atoms": 0.65, "formation_energy_eV_per_atom": -1.515, "structure_is_from": "the Materials Project"}, {"formula": "V5S8", "space_group": "C2/m", "share_of_atoms": 0.217, "formation_energy_eV_per_atom": -1.218, "structure_is_from": "the Materials Project"}, {"formula": "TiS3", "space_group": "P2_1/m", "share_of_atoms": 0.133, "formation_energy_eV_per_atom": -1.161, "structure_is_from": "the Materials Project"}], "energy_above_that_mixture_meV_per_atom": 36}, "notes_on_the_results": {"notes": ["The crystal's relaxation began in space group C2/m with 12 atoms in the primitive cell, and ended within 0.03 Å of the higher symmetry of space group R-3m.", "Through its 6 S, Ti shares edges with 4 Ti and 2 V. Through its 6 S, V shares edges with 6 Ti.", "The strongest bonds, judged by their lengths, form layers, and the shortest contact between those is S–S at 3.65 Å.", "Another structure of this formula, one from Alexandria in space group C2/m, is level with the crystal, and has nearly the same volume.", "The magnetic order is undecided, since the lowest states are too close to rank with confidence."]}, "run_times": {"relaxation_and_ground_state": ["The learned potential PET-OMat, first guess at the structure, which DFT may not use (12 atoms): 9 s on 4 vCPUs (AMD EPYC).", "r²SCAN+rVV10 single point (12 atoms, 36 k-points, spin-polarised): 7 s on 4 vCPUs (AMD EPYC).", "r²SCAN+rVV10 single point, 18 runs (light settings): from 7 s (12 atoms, 192 k-points) to 2.0 min (48 atoms, 64 k-points, spin-polarised) on 16 vCPUs (AMD EPYC), summing to 8.6 min.", "r²SCAN+rVV10 relaxation, 6 runs: from 17 s (12 atoms, 180 k-points, 7 steps) to 2.5 min (24 atoms, 100 k-points, spin-polarised, 9 steps) on 16 vCPUs (AMD EPYC), summing to 5.2 min.", "r²SCAN+rVV10 single point with band energies (24 atoms, 192 k-points, bands at 161 k-points, spin-polarised): 83 s on 16 vCPUs (AMD EPYC).", "Together these used 4.1 vCPU-hours."]}}